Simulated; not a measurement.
{"formula": "SrS", "space_group": "Fm-3m", "property": "the electronic permittivity and Born charges in a chosen functional, on the same structure", "method": {"name": "the electrons' response, starting from the crystal as relaxed in r²SCAN+rVV10", "program": "our DFT code", "settings": {"functional": "hse06"}, "run_in": "HSE06", "as_run": ["Our DFT code calculated the response to a field by perturbation theory in HSE06, on the structure from r²SCAN+rVV10."], "by_quantity": ["birefringence: HSE06, on the structure from r²SCAN+rVV10, of the electrons alone, at long wavelengths; in size", "electronic permittivity: HSE06, on the structure from r²SCAN+rVV10", "refractive index: HSE06, on the structure from r²SCAN+rVV10, of the electrons alone, at long wavelengths"], "in_general": "Perturbation theory in the chosen functional, with no U, gives the electrons' response to a uniform field, with local fields and exchange and correlation. The structure and magnetic order stay the ground state's, so a difference between functionals is the electrons' alone. Against about 20 crystals' measurements, the mean permittivity in PBEsol was typically 10% high, in r²SCAN 4% high and in HSE06 2% off, more at narrow gaps. Our DFT code, or in a repeat VASP, gives the permittivity and the Born charges, and our own scripts impose the crystal's symmetry and the charges' sum rule, and take square roots for the indices."}, "notes": ["Our DFT code calculated the response to a field by perturbation theory in HSE06, on the structure from r²SCAN+rVV10."], "structure": {"cell": {"a": 6.017}, "sites": [["Sr", "4a", 0, 0, 0], ["S", "4b", 0.5, 0.5, 0.5]], "relaxed_in": "r²SCAN+rVV10", "starting_structure": "a measured one from the Crystallography Open Database"}, "values": {"electronic_permittivity_in_HSE06": 4.21, "refractive_index_in_HSE06": 2.052, "birefringence_in_HSE06": 0}, "notes_on_the_results": {"notes": ["Electronic permittivity ε∞, with the ions held: 4.21. Well below the gap and above the vibrations, the mean gives a refractive index of 2.052.", "Born charges in e, as means over directions: Sr +2.35, S −2.35."]}, "run_times": {"this_calculation": ["Our DFT code, HSE06 single point (2 atoms, 4×4×4 k-mesh): 2 s on 16 vCPUs (Intel Xeon).", "Our DFT code, HSE06 DFPT permittivity and Born charges with their ground state (2 atoms, 4×4×4 k-mesh, 4×4×4 k-mesh for the field's response in a reduced basis, 3×3×3 k-mesh for the exact exchange in that response): 37 s on 16 vCPUs (Intel Xeon).", "Together these used 10 vCPU-minutes."]}}